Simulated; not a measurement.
{"formula": "CaLa2Pd2", "space_group": "P4/mbm", "property": "orbital make-up of the electronic states", "method": {"name": "r²SCAN, with Löwdin's projections of the states", "program": "our DFT code", "known_error": "In our tests on 61 crystals, our DFT code and VASP agreed within 0.05 eV on a centre and 1 point on a share nine times in ten, but another choice of orbitals often changes a share by 10 to 60% of itself, and typically moves a centre by 0.1 eV, or by 0.3 for an early metal's d and 0.7 for a metal's p."}, "notes": ["Our DFT code projects the states on free atoms' orbitals, made orthogonal by Löwdin's method, and our own script averages over energy, so counts and shares are approximate.", "A shell's centre is the mean energy of the middle 80% of its filled states, over all its element's atoms, and its marks are the means around their 10% and 90% points. Its count includes its share of the bonds, so a formally empty shell has one too.", "Energies are from the Fermi level, and states are counted down to −12 eV, or −17 for La 5d. A shell may have gaps between its marks, so its centre is a mean and needn't be a level. Weight in a distant band can pull a mark far out, and the centre too.", "Densities of states are of both spins, and are converged to about 5%, except beside narrow peaks and in dips. Those at the Fermi level are averaged over about 0.1 eV, so beside a steep edge they take in its tail.", "The rest of the states lies in shells that aren't named, such as most elements' outer s, or in no orbital, as between the atoms. Most metals' empty p shells aren't projected on, so their neighbours' counts and shares take in part of that weight.", "The empty d shell of Ca is projected on for the shares, and not for the counts.", "The d shells of Ca and La are wide enough to take in part of the neighbours' states, so their weight in the filled states and at the Fermi level can be too high.", "The f shell of La is empty in the free atom, so its count is mixed in from other states, and its weight in the filled states and at the Fermi level depends much on the projection."], "structure": {"cell": {"a": 8.066, "c": 4.167}, "sites": [["Ca", "2a", 0, 0, 0], ["La", "4h", 0.1628, 0.6628, 0.5], ["Pd", "4g", 0.3689, 0.8689, 0]], "relaxed_in": "r²SCAN", "starting_structure": "a calculated one from the Alexandria database"}, "values": {"filled_shells": {"La 5d": {"electrons_per_atom": 2.2, "centre_eV": -1.9, "lower_mark_eV": -3.8, "upper_mark_eV": -0.2}, "La 4f": {"electrons_per_atom": 0.1, "centre_eV": -2.03, "lower_mark_eV": -3.6, "upper_mark_eV": -0.1}, "Pd 4d": {"electrons_per_atom": 9.3, "centre_eV": -3.31, "lower_mark_eV": -3.9, "upper_mark_eV": -2.7}}, "states_at_the_fermi_level_per_eV_per_atom": 0.81, "mean_states_per_eV_per_atom_in_ranges_from_the_fermi_level": {"−1.5 to 0 eV": 0.53, "−0.3 to 0 eV": 0.71, "0 to 0.3 eV": 0.95, "0 to 1.5 eV": 1.26}, "shares_at_the_fermi_level_percent": {"La 5d": 57, "Ca 3d": 12, "La 4f": 6, "Pd 4d": 5, "the rest": 20}, "states_at_the_fermi_level_per_eV_per_atom_of_its_element": {"Ca 3d": 0.5, "La 5d": 1.16, "La 4f": 0.12, "Pd 4d": 0.1}}, "ground_state": {"method": "r²SCAN", "program": "our DFT code", "energy_above_hull_meV_per_atom": 12, "magnetic_order": "none"}, "notes_on_the_results": {"notes": ["Within 1.5 eV of the Fermi level the density of states, per eV and atom and averaged over about 0.1 eV, is highest (1.68) at the upper end of that range. Within 1.5 eV of the Fermi level it is lowest (0.17) at the lower end of that range."]}, "run_times": {"this_property": ["Our DFT code, r²SCAN single point with density of states, 2 runs (10 atoms, 225 k-points, 1,024-point k-mesh for the density of states): 24 s each on 16 vCPUs (AMD EPYC).", "Of these, the runs added for the analysis of the shells (methods run: r²SCAN) used 6.4 vCPU-minutes.", "Of these, the runs added for the analysis of the Fermi level (methods run: r²SCAN) used 6.4 vCPU-minutes.", "A calculation may also rest on runs that weren't added for it."]}}